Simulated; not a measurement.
{"formula": "Zn3MnO4", "space_group": "Pmn2_1", "property": "spontaneous polarisation and its reversal", "method": {"name": "r²SCAN+U (U = 1.7 eV on Mn), with a search for a non-polar structure from which the Berry phase could be followed, at 0 K", "program": "The DFT code, with our own scripts for that search", "known_error": "The error of these figures isn't known, since our tests against measurement counted no such run."}, "notes": ["The search went on to far references, which take a large shear, or a shift of over 1.2 Å for some atom or 0.56 Å as a root mean square.", "Of six far references that were found, DFT was given only the two that a learned potential, PET-OMat, chose after relaxing each itself. No value here is the potential's.", "References were sought only in the crystal's primitive cell. An antipolar order that needs a larger cell wasn't tried, and could lie far lower, even below the crystal.", "The remaining notes are on the crystal's structure and ground state.", "In our tests on oxides of divalent Mn or Ni, the gap in r²SCAN with a U was mostly too narrow, by up to 1.8 eV.", "r²SCAN+U can choose the wrong magnetic order, or give one to a crystal that really has none."], "caution": "The crystal's structure or ground state is in some doubt; see the notes after the results.", "structure": {"cell": {"a": 6.547, "b": 5.672, "c": 5.264}, "sites": [["Zn", "2a", 0, 0.1719, 0], ["Zn", "4b", 0.2494, 0.665, 0.0007], ["Mn", "2a", 0, 0.8353, 0.5005], ["O", "2a", 0, 0.1793, 0.6243], ["O", "2a", 0, 0.8371, 0.1067], ["O", "4b", 0.2434, 0.3379, 0.1253]], "relaxed_in": "r²SCAN+U (U = 1.7 eV on Mn)", "starting_structure": "a calculated one from the Alexandria database"}, "values": {"spontaneous_polarisation_μC_per_cm2": null, "switching_barrier_upper_bound_meV_per_atom": null, "polar_well_depth_upper_bound_meV_per_atom": null, "ideal_switching_field_upper_bound_MV_per_cm": null}, "ground_state": {"method": "r²SCAN+U", "program": "dft", "energy_above_hull_meV_per_atom": 12, "magnetic_order": "ferromagnetic", "kind_of_order_is_decided_in_this_method": false}, "notes_on_the_results": {"notes": ["No polarisation or barrier is given. The reference is a non-polar structure halfway to the reversed crystal, but it came out with no gap, or one under 0.15 eV, which in a magnet may be a failing of the calculation. Each atom is taken straight to a nearby place of its kind in the reversed copy, so routes on which a group turns far, and most on which layers slide, aren't tried.", "Relaxed with its symmetry held, the reference has space group Pmmn, and came out 47.8 meV per atom above the crystal.", "With its own axes and origin (choice 2), it has a = 4.475 Å, b = 6.944 Å and c = 6.017 Å, with Zn at 2a (0.25, 0.25, 0.1724), Zn at 4e (0.25, 0.0005, 0.665), Mn at 2b (0.25, 0.75, 0.1641), O at 2a (0.25, 0.25, 0.8372), O at 2b (0.25, 0.75, 0.8205) and O at 4e (0.25, 0.0065, 0.3379).", "This reference did relax, but we give no depth for the polar well where a calculation on its route failed or is in doubt.", "A far one, in space group I4/mmm, lies 81.0 meV per atom above the crystal. It gives no polarisation, since it came out with no gap, or one under 0.15 eV, which in a magnet may be a failing of the calculation.", "A far one, in space group Pmna, lies 170 meV per atom above the crystal. It gives no polarisation, since it came out with no gap, or one under 0.15 eV, which in a magnet may be a failing of the calculation.", "The remaining notes are on the crystal's structure and ground state.", "The magnetic order is undecided, since the lowest states are too close to rank with confidence.", "The gap depends on the order: in r²SCAN+U and on the same k-points, another state, with opposed spins and no net moment, has a gap that is 0.39 eV wider."]}, "run_times": {"this_property": ["r²SCAN+U relaxation, 6 runs (16 atoms, spin-polarised): from 10 s (216 k-points, 4 steps) to 34 s (192 k-points, 5 steps) on 16 vCPUs (Intel Xeon), summing to 2.5 min.", "r²SCAN+U single point, 3 runs (16 atoms, spin-polarised): from 13 s (512 k-points) to 17 s (480 k-points) on 16 vCPUs, summing to 43 s.", "The learned potential PET-OMat, screening of polarisation-switching paths (16 atoms, 6 paths): 49 s on 4 vCPUs (AMD EPYC).", "Together these used 55 vCPU-minutes."]}}